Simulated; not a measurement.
{"formula": "Ca2Fe2O5", "space_group": "Ima2", "property": "effective masses", "method": {"name": "r²SCAN+U without spin–orbit coupling or phonons, as the bare bands' conductivity masses, averaged over each edge's carriers at 300 K", "program": "The DFT code and BoltzTraP2 26.3.1"}, "notes": ["A carrier's mass is the harmonic mean over directions.", "The distance to the next band is the least at one k-point, among the states within 0.1 eV of the edge.", "The moments are held in their order, which a real crystal may have lost at 300 K. Another order, even of nearly the same energy, can halve or double a heavy mass.", "Values are capped at 50 mₑ. A heavier mass is only rough, and the interpolation's noise can make it far too light.", "These masses can depend strongly on the U, and with the same U two codes differed by a quarter in one of our tests. Real carriers in such a crystal may hop as small polarons, which are left out.", "The remaining notes are on the crystal's structure and ground state.", "In our tests on oxides, the gap in r²SCAN with a U missed measured ones by 0.5 eV on average, and was about as often too wide as too narrow.", "r²SCAN+U can choose the wrong magnetic order, or give one to a crystal that really has none."], "caution": "Some of these results are doubtful; see the notes after them.", "structure": {"cell": {"a": 14.662, "b": 5.623, "c": 5.425}, "sites": [["Ca", "8c", 0.107, 0.0264, 0], ["Fe", "4a", 0, 0, 0.4863], ["Fe", "4b", 0.25, 0.5679, 0.0356], ["O", "4b", 0.25, 0.6236, 0.3852], ["O", "8c", 0.0158, 0.7455, 0.2377], ["O", "8c", 0.1405, 0.0738, 0.4543]], "relaxed_in": "r²SCAN+U (U = 2.5 eV on Fe)", "starting_structure": "a calculated one from the Materials Project"}, "values": {"electron_mass_mₑ": 15, "electron_masses_by_direction_mₑ": {"along c": 5.7, "along b": "over 50", "along a": "over 50"}, "electron_density_of_states_mass_mₑ": 12, "effective_density_of_conduction_states_at_300_K_per_cm3": 1.1e+21, "distance_to_the_next_conduction_band_of_its_spin_eV": 0.0, "hole_mass_mₑ": 0.73, "hole_masses_by_direction_mₑ": {"along c": 0.41, "along b": 0.6, "along a": "over 50"}, "hole_density_of_states_mass_mₑ": 2.0, "effective_density_of_valence_states_at_300_K_per_cm3": 6.9e+19, "distance_to_the_next_valence_band_of_its_spin_eV": 0.0}, "ground_state": {"method": "r²SCAN+U", "program": "dft", "energy_above_hull_meV_per_atom": 0, "magnetic_order": "antiferromagnetic"}, "notes_on_the_results": {"notes": ["Electrons: 5.73 mₑ along c, 65 along b and 96 along a, with a harmonic mean of 15.0. Their density-of-states mass, with all bands and valleys, is 12.4 mₑ. At the edge's own wavevector, the next band of its spin lies 0.01 eV higher. Among the states within 0.1 eV of the edge, that vertical distance falls to zero.", "Holes: 0.41 mₑ along c, 0.60 along b and 6200 along a, with a harmonic mean of 0.73. Their density-of-states mass, with all bands and valleys, is 1.96 mₑ. Two bands of one spin meet at the edge.", "The magnetic cell is twice as large as the crystal's primitive cell. That folds the bands, so the next band can be the same one, brought from another wavevector."], "on_the_method": {"known_error": "We have no test on magnets or on bands as narrow as its electrons', whose masses depend strongly on the functional and the U, and whose real carriers often hop as small polarons."}}, "run_times": {"this_property": ["r²SCAN+U single point with band energies, 9 runs (36 atoms, 100 k-points, spin-polarised): from 46 s (bands at 1 k-point) to 5.5 min (bands at 160 k-points) on 16 vCPUs (AMD EPYC), summing to 32 min.", "BoltzTraP2, band interpolation and Boltzmann transport (36 atoms, 32 bands, 393 irreducible k-points): 20 s on 4 vCPUs (AMD EPYC).", "Together these used 8.6 vCPU-hours."]}}